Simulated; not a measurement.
{"formula": "SrCaRuO4", "space_group": "I4mm", "property": "Mössbauer parameters", "of": {"nucleus": "99Ru"}, "method": {"name": "r²SCAN", "program": "dft", "known_error": "In our tests its isomer shifts missed 11 measured ones by 0.06 mm/s on average, of a range of 1.9."}, "notes": ["The parameters are for atoms at rest. Velocities are for the γ ray of 89.4 keV. The coupling is eQVzz, for the excited level's tabulated quadrupole moment Q of +231 mb (Stone, IAEA, INDC(NDS)-0833, 2021).", "The hyperfine field rests on the calculated magnetic order, leaves out its orbital and dipolar parts, which can be as large, and isn't given as a value. In our tests on two oxides, with parallel spins, it was 0.9 and 2.9 times the measured one.", "The isomer shift is against Ru metal, from the density at the nucleus by a straight line that is fitted to the measured shifts of 11 sites. Four of those are complex ions, which we calculated in salts of our own choice. We haven't compared this nucleus's calculated couplings with measured ones.", "The gradients are those of the magnetic state, whose order, uneven filling of the orbitals or slight distortion can give a site a gradient or an asymmetry that the structure's symmetry forbids.", "The gradient at Ru depends on how its open d shell is filled, which spin–orbit coupling, left out here, can change. In our tests on four salts of Fe with nearly degenerate d orbitals, the splittings were mostly 1.6 to 3 times too large.", "The remaining notes are on the crystal's structure and ground state.", "Without a U, r²SCAN can turn an insulating oxide or halide with moments into a metal.", "r²SCAN can give a metal moments that are too large, or that the real one lacks, and can choose the wrong order."], "caution": "Some of these results are doubtful; see the notes after them.", "values": {"sites": {"Ru": {"isomer_shift_mm_per_s": -0.25, "quadrupole_coupling_mm_per_s": -0.15, "Vzz_1e21_V_per_m2": -1.99, "asymmetry": 0, "Vzz_axis": "along c (towards a neighbouring O)", "contact_hyperfine_field_T": null}}}, "structure": {"cell": {"a": 3.862, "c": 12.347}, "sites": [["Sr", "2a", 0, 0, 0], ["Ca", "2a", 0, 0, 0.2934], ["Ru", "2a", 0, 0, 0.6478], ["O", "2a", 0, 0, 0.479], ["O", "2a", 0, 0, 0.8098], ["O", "4b", 0, 0.5, 0.1516]], "relaxed_in": "r²SCAN", "starting_structure": "a calculated one from the Alexandria database"}, "ground_state": {"method": "r²SCAN", "program": "dft", "energy_above_hull_meV_per_atom": 61, "magnetic_order": "ferromagnetic", "kind_of_order_is_decided_in_this_method": false}, "notes_on_the_results": {"notes": ["At Ru, a coarser mesh of k-points changes the quadrupole coupling by 0.01 mm/s.", "At Ru the calculation gives a contact hyperfine field of −35.4 T, counted as positive along the crystal's net spin moment.", "By Löwdin's projections, Ru's d orbitals hold 6.25 electrons, and dxy + dx²−y² − (dxz + dyz)/2 − dz² is −0.14, with z along the axis of Vzz. These counts move charge from anions to cations, so they compare only between sites with like neighbours, and to about 0.03 electron. A positive imbalance makes Vzz more positive, but uneven p orbitals, which aren't counted, often outweigh it.", "The remaining notes are on the crystal's structure and ground state.", "The magnetic order is undecided, since the lowest states are too close to rank with confidence.", "The Ru ions lie on a symmetry axis and, by a rough count from the net moment, may have their d level partly filled, and no run started from a Jahn–Teller distortion that alternates from ion to ion. So r²SCAN could have missed a gap that needs such a distortion, or an order of the orbitals or charges.", "The ground state leaves out spin–orbit coupling, which is strong on Ru, and can change or remove the moments, and with them the order and any gap."]}, "run_times": {"this_property": ["r²SCAN single point with electric field gradients, 2 runs (7 atoms, spin-polarised): 33 s (2,304 k-points) and 50 s (4,608 k-points) on 16 vCPUs (AMD EPYC).", "r²SCAN single point (7 atoms, 1,600 k-points, spin-polarised): 33 s on 16 vCPUs (AMD EPYC).", "Together these used 31 vCPU-minutes."]}}